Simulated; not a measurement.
{"formula": "Na5LiCl6", "space_group": "C2/m", "property": "spin–orbit splittings at the band edges", "method": {"name": "r²SCAN with spin–orbit coupling", "program": "dft", "known_error": "In our tests on 11 semiconductors with no atom heavier than tellurium, r²SCAN's split-off energies were typically 5% under the measured ones (in Carrier and Wei, arXiv:cond-mat/0403409), while its gaps are usually too narrow, and its spin splittings have had only one test against measurement (Sakano et al., arXiv:1205.3005)."}, "notes": ["The bands, and so the gap, were made self-consistent with spin–orbit coupling, with no atom moved.", "The crystal has an inversion, which with time reversal keeps every level twofold, so no band's spins are split.", "The remaining notes are on the crystal's structure and ground state.", "The gap of a halide in r²SCAN is typically 25 to 35% too narrow, by our tests."], "caution": "Some of these results are doubtful; see the notes after them.", "structure": {"cell": {"a": 6.779, "b": 11.748, "c": 6.774, "beta": 109.46}, "sites": [["Na", "2a", 0, 0, 0], ["Na", "4g", 0, 0.3323, 0], ["Na", "4h", 0, 0.1665, 0.5], ["Li", "2d", 0, 0.5, 0.5], ["Cl", "4i", 0.2597, 0, 0.7406], ["Cl", "8j", 0.2429, 0.3386, 0.7446]], "relaxed_in": "r²SCAN", "starting_structure": "a calculated one from the Alexandria database"}, "values": {"r²SCAN_gap_without_the_coupling_eV": 6.09, "r²SCAN_gap_with_the_coupling_eV": 6.05, "valence_top_at": "Γ", "conduction_bottom_at": "Γ", "valence_spin_splitting_meV": 0, "valence_spin_splitting_coefficient_α_eV_Å": 0, "conduction_spin_splitting_meV": 0, "conduction_spin_splitting_coefficient_α_eV_Å": 0}, "ground_state": {"method": "r²SCAN", "program": "dft", "energy_above_hull_meV_per_atom": 10, "magnetic_order": "none"}, "notes_on_the_results": {"notes": ["Without the coupling, the valence edge at Γ has three levels within 10 meV. With it, the second pair of levels there lies 5.9 meV lower than the first, and the third 128 meV lower. The closest fit to one threefold level has a split-off energy of 125 meV. That doesn't count as a value, since without the coupling another level lies only 270 meV beyond them, and may be among those pairs.", "Without the coupling, the conduction edge isn't a threefold level that lies clear of the other bands, so it gets no split-off energy."]}, "run_times": {"this_property": ["r²SCAN+SOC single point with band energies (12 atoms, 36 k-points, with a search for the band edges over many further k-points): 11 s on 16 vCPUs (Intel Xeon)."]}}